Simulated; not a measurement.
{"formula": "Zr2ON2", "space_group": "P1", "property": "band gap", "method": {"name": "HSE06, without phonons or spin–orbit coupling, but for the values that name the coupling", "program": "dft", "known_error": "In our tests on 150 semiconductors to which it gave 1 to 4 eV, HSE06 missed the measured gap by 0.3 eV on average, and was up to about 1 eV too narrow in ionic ones."}, "notes": ["HSE06's band edges were sought on its k-mesh, at points where the ground state's bands lie at or near their edges, and where its own levels pointed to a narrower gap. So a place that symmetry doesn't fix is usually taken from those bands, and is only rough.", "Coordinates of k are in the reciprocal axes of the conventional cell."], "values": {"band_gap_eV": 2.87, "gap_type": "indirect", "valence_top_at": "near k = (0.29, −0.31, 0.31)", "conduction_bottom_at": "Γ", "least_direct_gap_eV": 2.95, "least_direct_gap_at": "Γ", "band_gap_with_spin_orbit_eV": 2.87}, "structure": {"cell": {"a": 8.774, "b": 8.785, "c": 8.788, "alpha": 109.33, "beta": 109.42, "gamma": 109.57}, "sites": [["Zr", "1a", 0, 0, 0], ["Zr", "1a", 0.0009, 0.4996, 0.4982], ["Zr", "1a", 0.0325, 0.7921, 0.2606], ["Zr", "1a", 0.2162, 0.76, 0.9713], ["Zr", "1a", 0.2452, 0.0415, 0.788], ["Zr", "1a", 0.2608, 0.5471, 0.3044], ["Zr", "1a", 0.2993, 0.2659, 0.5469], ["Zr", "1a", 0.4742, 0.7239, 0.7616], ["Zr", "1a", 0.4998, 0.0092, 0.5067], ["Zr", "1a", 0.512, 0.5285, 0.0211], ["Zr", "1a", 0.5283, 0.2897, 0.2566], ["Zr", "1a", 0.7173, 0.7691, 0.475], ["Zr", "1a", 0.7475, 0.977, 0.2198], ["Zr", "1a", 0.7566, 0.4806, 0.7247], ["Zr", "1a", 0.7872, 0.2608, 0.0491], ["Zr", "1a", 0.9647, 0.2255, 0.7516], ["O", "1a", 0.0393, 0.0607, 0.2806], ["O", "1a", 0.0423, 0.2836, 0.036], ["O", "1a", 0.2314, 0.2816, 0.7739], ["O", "1a", 0.2388, 0.7825, 0.7346], ["O", "1a", 0.2801, 0.7779, 0.2372], ["O", "1a", 0.5365, 0.2708, 0.9872], ["O", "1a", 0.729, 0.249, 0.7816], ["O", "1a", 0.7798, 0.5627, 0.5269], ["N", "1a", 0.014, 0.4763, 0.7462], ["N", "1a", 0.2266, 0.4616, 0.4955], ["N", "1a", 0.2618, 0.9985, 0.5411], ["N", "1a", 0.2769, 0.0429, 0.0489], ["N", "1a", 0.4545, 0.4933, 0.2327], ["N", "1a", 0.4671, 0.7499, 0.0211], ["N", "1a", 0.4954, 0.2425, 0.4667], ["N", "1a", 0.5096, 0.7846, 0.5502], ["N", "1a", 0.5469, 0.5211, 0.783], ["N", "1a", 0.7339, 0.9814, 0.9652], ["N", "1a", 0.7437, 0.0292, 0.4793], ["N", "1a", 0.7612, 0.2437, 0.2797], ["N", "1a", 0.7753, 0.7426, 0.2476], ["N", "1a", 0.9587, 0.7411, 0.9785], ["N", "1a", 0.9716, 0.966, 0.7366], ["N", "1a", 0.9947, 0.5443, 0.2676]], "relaxed_in": "r²SCAN", "starting_structure": "a calculated one from the Materials Project"}, "ground_state": {"method": "r²SCAN", "program": "dft", "energy_above_hull_meV_per_atom": 0, "band_gap_eV": 2.15, "magnetic_order": "none"}, "notes_on_the_results": {"notes": ["Spin–orbit coupling doesn't change the gap in r²SCAN on this structure, and so is taken not to change HSE06's."]}, "run_times": {"this_property": ["HSE06 single point with band energies (40 atoms, 3×3×3 k-mesh, bands at 9 k-points): 2.5 min on 32 vCPUs (Intel Xeon).", "r²SCAN+SOC single point with band energies (40 atoms, 3×3×3 k-mesh, with a search for the band edges over many further k-points): 6.9 min on 16 vCPUs (Intel Xeon).", "Together these used 3.2 vCPU-hours.", "Of these, the runs added for a study of the band edges with spin–orbit coupling (methods run: r²SCAN+SOC) used 1.8 vCPU-hours.", "A calculation may also rest on runs that weren't added for it."]}}